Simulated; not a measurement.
{"formula": "Cs2Cu3CoF12", "space_group": "P1", "property": "electric field gradients and quadrupole couplings", "method": {"name": "r²SCAN+U (U = 3 eV on Cu and 2.3 eV on Co)", "program": "dft", "known_error": "In our tests on 74 crystals, none a known magnet or with a U, 83 quadrupole couplings lay typically 10% from the measured ones, but small ones can be far off, and in four salts with nearly degenerate d orbitals Fe's Mössbauer splittings were mostly 1.6 to 3 times too large."}, "notes": ["The gradients are for atoms at rest. Vzz is the tensor's principal value of largest size. A coupling is the size of eQVzz/h, for the isotope's tabulated quadrupole moment Q (Stone, IAEA, INDC(NDS)-0833, 2021). A site's number counts its element's sites in the structure's order.", "The gradients are those of the magnetic state, whose order, uneven filling of the orbitals or slight distortion can give a site a gradient or an asymmetry that the structure's symmetry forbids. Where it makes a site's atoms differ, the largest is given. An NQR line leaves out the hyperfine field of that order, which would split it.", "The remaining notes are on the crystal's structure and ground state.", "The crystal's structure is within 0.1 Å of space group P-1.", "In our tests on five chlorides and bromides, the gap in r²SCAN with a U was up to 1.5 eV too narrow. We have tested no fluoride, whose gap may be several eV too narrow.", "r²SCAN+U can choose the wrong magnetic order, or give one to a crystal that really has none.", "Where Cu is beyond divalent, the gap and the moments can be false: r²SCAN with a U gave both to LaCuO₃, whose films are paramagnetic metals (Wang et al., arXiv:2504.07369, 2025).", "With a U, an order of the d orbitals can distort a crystal far more than it really does."], "caution": "Some of these results are doubtful; see the notes after them.", "values": {"sites": {"Cs1": {"Vzz_1e21_V_per_m2": -4.13, "asymmetry": 0.11, "isotope": "133Cs", "quadrupole_coupling_size_MHz": 0.343, "highest_NQR_line_MHz": 0.073}, "Cs2": {"Vzz_1e21_V_per_m2": -3.89, "asymmetry": 0.14, "isotope": "133Cs", "quadrupole_coupling_size_MHz": 0.323, "highest_NQR_line_MHz": 0.069}, "Cu1": {"Vzz_1e21_V_per_m2": -25.6, "asymmetry": 0.66, "Vzz_axis": "towards a neighbouring F", "isotope": "63Cu", "quadrupole_coupling_size_MHz": 136, "highest_NQR_line_MHz": 73.0}, "Cu2": {"Vzz_1e21_V_per_m2": -21.4, "asymmetry": 0.98, "isotope": "63Cu", "quadrupole_coupling_size_MHz": 114, "highest_NQR_line_MHz": 65.4}, "Cu3": {"Vzz_1e21_V_per_m2": -7.49, "asymmetry": 0.53, "Vzz_axis": "towards a neighbouring F", "isotope": "63Cu", "quadrupole_coupling_size_MHz": 39.8, "highest_NQR_line_MHz": 20.8}, "Co": {"Vzz_1e21_V_per_m2": 15.6, "asymmetry": 0.18, "isotope": "59Co", "quadrupole_coupling_size_MHz": 158, "highest_NQR_line_MHz": 33.8}, "F1": {"Vzz_1e21_V_per_m2": 8.32, "asymmetry": 0.32}, "F2": {"Vzz_1e21_V_per_m2": 11.7, "asymmetry": 0.27}, "F3": {"Vzz_1e21_V_per_m2": 11.6, "asymmetry": 0.27}, "F4": {"Vzz_1e21_V_per_m2": 8.31, "asymmetry": 0.32}, "F5": {"Vzz_1e21_V_per_m2": 13.9, "asymmetry": 0.18}, "F6": {"Vzz_1e21_V_per_m2": 11.0, "asymmetry": 0.46}, "F7": {"Vzz_1e21_V_per_m2": 14.3, "asymmetry": 0.2}, "F8": {"Vzz_1e21_V_per_m2": 14.5, "asymmetry": 0.31}, "F9": {"Vzz_1e21_V_per_m2": 13.0, "asymmetry": 0.42}, "F10": {"Vzz_1e21_V_per_m2": 14.2, "asymmetry": 0.2}, "F11": {"Vzz_1e21_V_per_m2": 12.0, "asymmetry": 0.37}, "F12": {"Vzz_1e21_V_per_m2": 14.0, "asymmetry": 0.17}}}, "structure": {"cell": {"a": 7.133, "b": 7.236, "c": 7.245, "alpha": 91.53, "beta": 118.93, "gamma": 118.38}, "sites": [["Cs", "1a", 0, 0, 0], ["Cs", "1a", 0.4902, 0.2357, 0.7321], ["Cu", "1a", 0.2438, 0.6175, 0.3646], ["Cu", "1a", 0.7429, 0.618, 0.3646], ["Cu", "1a", 0.7438, 0.1171, 0.365], ["Co", "1a", 0.2434, 0.6174, 0.8643], ["F", "1a", 0.0211, 0.7017, 0.7199], ["F", "1a", 0.1139, 0.5408, 0.054], ["F", "1a", 0.374, 0.6943, 0.6757], ["F", "1a", 0.4665, 0.5335, 0.0101], ["F", "1a", 0.4922, 0.9552, 0.4222], ["F", "1a", 0.4985, 0.5441, 0.4341], ["F", "1a", 0.5131, 0.9285, 0.0601], ["F", "1a", 0.6148, 0.299, 0.2819], ["F", "1a", 0.8784, 0.9388, 0.4525], ["F", "1a", 0.9747, 0.3061, 0.6702], ["F", "1a", 0.9879, 0.6881, 0.2969], ["F", "1a", 0.9943, 0.2795, 0.3066]], "relaxed_in": "r²SCAN+U (U = 3 eV on Cu and 2.3 eV on Co)", "starting_structure": "a calculated one from the Alexandria database"}, "ground_state": {"method": "r²SCAN+U", "program": "dft", "energy_above_hull_meV_per_atom": 0, "magnetic_order": "antiferromagnetic"}, "notes_on_the_results": {"notes": ["By Löwdin's projections, Cu1's d orbitals hold 9.10 electrons, and dxy + dx²−y² − (dxz + dyz)/2 − dz² is −0.70, with z along the axis of Vzz; Cu2's d orbitals hold 9.13 electrons, and dxy + dx²−y² − (dxz + dyz)/2 − dz² is −0.68, with z along the axis of Vzz; Cu3's d orbitals hold 8.80 electrons, and dxy + dx²−y² − (dxz + dyz)/2 − dz² is −0.11, with z along the axis of Vzz. These counts move charge from anions to cations, so they compare only between sites with like neighbours, and to about 0.03 electron. A positive imbalance makes Vzz more positive, but uneven p orbitals, which aren't counted, often outweigh it.", "Where the asymmetry is near 1, Vzz's sign and axis say little.", "The remaining notes are on the crystal's structure and ground state.", "The crystal's relaxation began in space group R-3m with 18 atoms in the primitive cell, and didn't keep that symmetry.", "The electrons with a U may settle in several states, and this is the lowest that a search found in this cell."]}, "run_times": {"this_property": ["r²SCAN+U single point with electric field gradients (36 atoms, 75 k-points, spin-polarised): 6.2 min on 16 vCPUs (Intel Xeon).", "r²SCAN+U single point (36 atoms, 75 k-points, spin-polarised): 6.8 min on 16 vCPUs (Intel Xeon).", "Together these used 3.4 vCPU-hours."]}}